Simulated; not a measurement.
{"formula": "Mg5Zn2Sn", "space_group": "I4/mcm", "property": "electric field gradients and quadrupole couplings", "method": {"name": "r²SCAN", "program": "dft", "known_error": "In our tests on 74 crystals, 83 quadrupole couplings of various elements lay typically 10% from the measured ones, and within 25% four times in five, though small ones can be far off."}, "notes": ["The gradients are for atoms at rest. Vzz is the tensor's principal value of largest size. A coupling is the size of eQVzz/h, for the isotope's tabulated quadrupole moment Q (Stone, IAEA, INDC(NDS)-0833, 2021). A site's number counts its element's sites in the structure's order.", "Spin–orbit coupling is left out, which can move the gradients at and beside Sn. In our tests it moved some heavy elements' by next to nothing, and Bi's in Bi₂Se₃ by over half."], "caution": "Some of these results are doubtful; see the notes after them.", "values": {"sites": {"Mg1": {"Vzz_1e21_V_per_m2": 1.48, "asymmetry": 0.0, "isotope": "25Mg", "quadrupole_coupling_size_MHz": 7.14, "highest_NQR_line_MHz": 2.14}, "Mg2": {"Vzz_1e21_V_per_m2": 0.48, "asymmetry": 0.77, "isotope": "25Mg", "quadrupole_coupling_size_MHz": 2.3, "highest_NQR_line_MHz": 0.631}, "Zn": {"Vzz_1e21_V_per_m2": -1.63, "asymmetry": 0.45, "Vzz_axis": "at right angles to c (towards a neighbouring Zn)", "isotope": "67Zn", "quadrupole_coupling_size_MHz": 4.82, "highest_NQR_line_MHz": 1.4}, "Sn": {"Vzz_1e21_V_per_m2": 6.11, "asymmetry": 0.0}}}, "structure": {"cell": {"a": 7.028, "c": 13.538}, "sites": [["Mg", "4c", 0, 0, 0], ["Mg", "16l", 0.1672, 0.6672, 0.1411], ["Zn", "8h", 0.3748, 0.8748, 0], ["Sn", "4a", 0, 0, 0.25]], "relaxed_in": "r²SCAN", "starting_structure": "a calculated one from the Alexandria database"}, "ground_state": {"method": "r²SCAN", "program": "dft", "energy_above_hull_meV_per_atom": 74, "magnetic_order": "none"}, "notes_on_the_results": {"notes": ["At Zn, a coarser mesh of k-points changes the gradient by 10%.", "At Mg1, Mg2 and Sn, a coarser mesh of k-points may change the gradient by up to a quarter, or by 0.04 × 10²¹ V/m² where it is small."]}, "run_times": {"this_property": ["r²SCAN single point with electric field gradients (16 atoms, 600 k-points): 13 s on 16 vCPUs (AMD EPYC).", "r²SCAN single point with electric field gradients (16 atoms, 245 k-points): 34 s on 4 vCPUs (Intel Xeon).", "Together these used 5.7 vCPU-minutes."]}}